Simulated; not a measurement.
{"formula": "KFeAuI5", "space_group": "C2/c", "property": "magnetocrystalline anisotropy and orbital moments", "method": {"name": "r²SCAN with spin–orbit coupling, in the projected form, by second variation", "program": "dft", "known_error": "On insulators with first-row d³ or high-spin d⁵ ions in our tests, it missed the measured anisotropy by up to 0.35 meV per magnetic atom. On eight of those in the DFT code, second variation missed by up to 0.13 meV, which was half of that crystal's measured value, and gave the wrong sign for one with a tiny anisotropy. r²SCAN has no unique form for spins that can tilt. On 60 random magnets with small cells, in the DFT code but with older PAW data and coarser k-meshes, the spin–orbit part in its multicollinear form, which we trust less, differed from the projected form's by a median of 21%, and had the other sign for 6. In the projected form, second variation came within 10% of self-consistent runs for 56 of the 58 of those that had both."}, "notes": ["With so heavy an element, second variation can be a third off a self-consistent result.", "None of the insulators with first-row d³ or high-spin d⁵ ions that we set against measurement had a measured anisotropy over 0.3 meV per magnetic atom. Where the calculated one was larger, PBE and r²SCAN have differed by as much as a factor of two or three.", "The anisotropy is for 0 K, and includes the dipolar energy. We haven't tested the orbital moments against measurements.", "An element's sites are numbered as they come in the structure.", "The remaining notes are on the crystal's structure and ground state.", "In our tests on five chlorides and bromides, the gap in r²SCAN with a U was up to 1.5 eV too narrow.", "r²SCAN+U+rVV10 can choose the wrong magnetic order, or give one to a crystal that really has none."], "values": {"anisotropy_constant_MJ_per_m3": 0.19, "anisotropy_energy_meV_per_magnetic_atom": 0.38, "easy_axis": "[0.82 0 1]", "hard_axis": "b", "direction_is_clear_of_the_known_error": true, "orbital_moments_μB": {"spins along [0.82 0 1]": {"Fe": 0.131, "I2": 0.033, "I3": 0.023}, "spins along [−0.45 0 1]": {"Fe": 0.104, "I2": 0.036, "I3": 0.031}}}, "structure": {"cell": {"a": 10.677, "b": 19.016, "c": 7.774, "beta": 125.81}, "sites": [["K", "4e", 0, 0.4142, 0.25], ["Fe", "4e", 0, 0.6609, 0.25], ["Au", "4a", 0, 0, 0], ["I", "4e", 0, 0.0913, 0.25], ["I", "8f", 0.1147, 0.2674, 0.5988], ["I", "8f", 0.2101, 0.4242, 0.0347]], "relaxed_in": "r²SCAN+U+rVV10 (U = 2.5 eV on Fe)", "starting_structure": "a calculated one from the Alexandria database"}, "ground_state": {"method": "r²SCAN+U+rVV10", "program": "dft", "energy_above_hull_meV_per_atom": 88, "magnetic_order": "antiferromagnetic"}, "notes_on_the_results": {"notes": ["In the calculated order, spins are opposed in all of the Fe–Fe pairs at 5.55 Å and in all at 7.25 Å. The real crystal's pattern can be another.", "Spin–orbit coupling is added to the collinear state by second variation. In r²SCAN the spin moments within atomic spheres are Fe ±3.69, I2 ±0.13, I3 ±0.12 μB. This calculation leaves out the U, so its moments and gap differ from the ground state's. Without spin–orbit coupling, and on a rough k-mesh, the gap is about 1.2 eV.", "The easiest direction is [0.82 0 1]. Spins along [−0.45 0 1] cost 0.378 meV per magnetic atom more, and along b, the hardest, 0.524. The barrier between the first two is K = 0.189 MJ/m³, to within about 0.001 from the k-points and their smearing.", "In meV per magnetic atom, the energy along [−0.45 0 1] less that along [0.82 0 1] is made of +0.388 from spin–orbit coupling in second variation and −0.010 from the dipolar fields between the atoms (without a sample's shape). Half the change in each element's spin–orbit energy is K −0.001, Fe +0.800, Au −0.161, I −0.152. That splits what two elements cause together equally between them, and would add up to the first part if second order were exact.", "Orbital moments are means over a site's atoms, projected on orthogonalised (Löwdin) atomic orbitals, in second variation, and positive where parallel to the atom's spin.", "The dipolar part is summed over the spin density of the run without spin–orbit coupling. It leaves out each atom's field on itself, taking an atom to be all the points that lie nearest to it. With touching spheres as the atoms, it would be −0.009 meV per magnetic atom, in place of −0.010.", "In its projected form, r²SCAN sees the spin density only along the direction that is being tested, so a tilt of the spins away from that direction has no exchange field.", "The finest k-mesh has 160 points, with a smearing of 0.05 eV. The directions are compared by their free energies at that smearing. The PAW data and the cutoff, of 561 eV, are the defaults of the DFT code."]}, "run_times": {"this_property": ["r²SCAN single point (16 atoms, 20 k-points, spin-polarised): 39 s on 8 vCPUs (Intel Xeon).", "NumPy and SciPy, dipolar sum over the spin density: 24 s on 8 vCPUs (Intel Xeon).", "r²SCAN single point with force-theorem magnetic anisotropy, continued from the converged state, 2 runs (16 atoms, 20 k-points, spin-polarised): 97 s and 5.4 min (160-point k-mesh for the non-self-consistent bands) on 8 vCPUs (Intel Xeon).", "Together these used 65 vCPU-minutes."]}}